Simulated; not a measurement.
{"formula": "PtRhSbO6", "space_group": "P-31c", "property": "elastic stiffness", "method": {"name": "r²SCAN, from the stresses under strains of about 1% with the atoms relaxed, at 0 K", "program": "dft", "known_error": "In our tests of r²SCAN on semiconductors and insulators without moments, the bulk modulus was typically 6% from the measured one (167 crystals), and the shear modulus 4%, mostly too high (57)."}, "notes": ["The constants are the independent ones, in Voigt's notation, with x along a and y in the plane of a and b.", "The first three moduli are a polycrystal's, as Hill's means of Reuss's and Voigt's bounds, and they give the sound speeds and the Debye temperature. The hydrostatic bulk modulus is a single crystal's, in the limit of zero pressure. The minimum conductivity is Cahill's estimate of what vibrations alone would carry in the same solid fully disordered, at high temperature, and isn't the crystal's.", "An elastically stable crystal can still have unstable vibrations.", "The values leave out spin–orbit coupling."], "caution": "The crystal's structure or ground state is in some doubt; see the notes after the results.", "structure": {"cell": {"a": 5.143, "c": 8.589}, "sites": [["Pt", "2c", "1/3", "2/3", 0.25], ["Rh", "2b", 0, 0, 0], ["Sb", "2d", "2/3", "1/3", 0.25], ["O", "12i", 0.0029, 0.3452, 0.6256]], "relaxed_in": "r²SCAN", "starting_structure": "a calculated one from the Alexandria database"}, "values": {"bulk_modulus_GPa": 210, "shear_modulus_GPa": 104, "young_modulus_GPa": 268, "poisson_ratio": 0.29, "elastically_stable": true, "elastic_constants_GPa": {"C11": 392, "C12": 169, "C13": 155, "C33": 229, "C44": 127, "C15": -8.4}, "density_g_per_cm3": 8.71, "hydrostatic_bulk_modulus_GPa": 202, "bulk_modulus_bounds_GPa": [202, 219], "shear_modulus_bounds_GPa": [99.5, 109], "universal_anisotropy_index": 0.55, "bulk_over_shear_modulus": 2.02, "young_moduli_along_x_y_z_GPa": [272, 272, 143], "linear_compressibilities_along_x_y_z_per_TPa": [0.92, 0.92, 3.13], "longitudinal_sound_speed_km_per_s": 6.33, "transverse_sound_speed_km_per_s": 3.46, "mean_sound_speed_km_per_s": 3.86, "debye_temperature_K": 517, "minimum_lattice_thermal_conductivity_W_per_m_K": 1.5}, "ground_state": {"method": "r²SCAN", "program": "dft", "energy_above_hull_meV_per_atom": 89, "magnetic_order": "none"}, "notes_on_the_results": {"notes": ["The remaining notes are on the crystal's structure and ground state.", "In our tests on compounds of Rh, Ir, Pd, Pt or Au with oxygen or a halogen, so narrow a gap in r²SCAN was typically 45 to 65% narrower than HSE06's, which may itself be too wide."]}, "run_times": {"this_property": ["r²SCAN relaxation in a fixed cell for the elastic constants, 4 runs (18 atoms, 320 k-points): from 24 s to 38 s (both of those: 5 steps) on 16 vCPUs (AMD EPYC), summing to 2.0 min."]}}